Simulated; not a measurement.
{"material": "amorphous SiO₂/largely crystalline HfO₂ with an oxide layer of 75% Ce and 25% Tc", "family": "dipole layers between amorphous silica and largely crystalline hafnia", "design": {"dopant": "Ce", "codopant": "Tc", "share": 25}, "added_cations_1e14_per_cm2": {"Ce": 5.44, "Tc": 1.81}, "method": "Learned potentials made this structure. NEP89 quenched the two films, and PET-MAD relaxed them, and then, with every mass set to 25 u, melted the middle of the stack at 5000 K, held it at 3200 K for 4.5 ps, cooled it to 1400 K in 9 ps and then to 100 K, and relaxed it. r²SCAN at 500 eV (PAW, Γ point, dipole correction) then relaxed it for up to 12 steps, towards 0.12 eV/Å. Atoms tagged 0 stayed where the potentials put them, and those tagged 2 moved as one body. The undoped stacks' and crystalline oxides' values were calculated beforehand in the DFT code, with the same PAW files. A threshold shift is the vacuum step of a blank, which is the same stack with a layer of HfO₂, less this stack's. In trials with Tc alone, no chain of bonds joined the silica to the hafnia in 8 of 11 cells. The shift of such a cell is that of two separate faces with the oxide between them, and not of a bonded gate stack.", "check_against_measurements": "This method missed its check: for six elements, differences between mean shifts were 0.32 V off, where 0.25 was allowed and predicting no change gives 0.44. That supports a large change's direction, and not its size. The other quantities are unchecked. No measured shift was compared for Ce. No measured shift was compared for Tc.", "limits": "There is no silicon channel, gate metal or fixed charge, and the layer was put at the interface by hand. The potentials have no explicit long-range electrostatics. PET-MAD's energies favour large dipoles more than r²SCAN's do, so it probably exaggerates differences between layers. The slab's free faces can set its gap. The melt's height is fixed by an assumed volume for each oxide, which the added thickness mostly repeats.", "note": "This is one small glass. Its step scatters from glass to glass by 0.6 to 1.2 V, depending on the layer, so only the mean of many is a prediction. A state's shares are as the DFT code divides it among the atoms, and another division would give other shares.", "zero_of_the_shifts": "The blank only adds HfO₂ to HfO₂, which should shift nothing, yet its vacuum step lies 0.26 ± 0.05 V from that of the stack with no layer, for an unknown cause. So the zero of these shifts is unsure by about that much, and those from the blank were mostly more negative than the measured ones.", "threshold_shift_of_all_cells_V": {"mean": -0.52, "standard_error": 0.061, "cells": 114, "mean_from_the_stack_with_no_layer": -0.253}, "r2SCAN": {"vacuum_step_hafnia_less_silica_eV": -2.179, "slab_gap_eV": 0.94, "highest_filled_state_shares": {"O": 0.93, "Si": 0.03, "Hf": 0.0, "Ce": 0.04, "Tc": 0.0}, "lowest_empty_state_shares": {"O": 0.47, "Si": 0.01, "Hf": 0.01, "Ce": 0.05, "Tc": 0.46}, "threshold_shift_V": 0.56, "largest_force_left_eV_per_angstrom": 0.101, "dopants": {"Ce": {"effective_coordination_number": 5.52, "oxygen_bond_angstrom": 2.262, "share_of_its_oxygens_on_Si": 0.5, "share_of_its_oxygens_on_Hf": 0.38}, "Tc": {"effective_coordination_number": 4.2, "oxygen_bond_angstrom": 1.754, "share_of_its_oxygens_on_Si": 0.11, "share_of_its_oxygens_on_Hf": 0.33}}, "Si_O_Si_bridges": 37, "oxygens_on_one_Si": 22, "O_O_bonds": 0}, "structure_from_the_learned_potentials": {"cell_angstrom": [10.5, 10.5, 31.0], "elements": "O O O O O O Si Si O Si Si O Si Si O O O Si O O O O O Si O Si O O O O O O Si O O Si Si Si O Si O O O O Si O O O Si O O Si Si Si O Si O O O Si O Si O O O Si O O O Si O O O Hf O Hf O O Hf O O O O O Hf Hf O O O O O O Hf O Hf O O O O Hf O O O O O O Hf Hf Hf Hf O O Hf O O O Hf Hf O O O Hf O O O Hf Hf Hf O Hf O O O Hf Hf O O Hf O O O O O Hf O O O O O Ce O O Ce O O Ce O Tc Tc Ce O O O O Ce O O O O O Ce", "tags": "010010110101110000001111100001100101110110010101000011100010001111111111211221122212122212112112111122211112121122222122212122222121121112112111111111111111111111111111111", "positions_angstrom": [[6.141, 8.973, 7.761], [1.752, 4.823, 10.756], [9.391, 1.949, 9.521], [10.166, 5.298, 6.715], [1.061, 7.518, 10.108], [6.963, 2.756, 8.874], [8.304, 3.223, 9.676], [1.328, 8.514, 12.516], [1.742, 6.793, 5.943], [3.836, 9.858, 11.074], [8.683, 5.002, 7.321], [8.773, 0.251, 11.584], [7.371, 3.408, 12.76], [9.446, 1.063, 18.188], [5.403, 3.307, 6.916], [3.148, 7.397, 8.12], [1.824, 9.548, 8.444], [3.17, 6.574, 6.715], [3.683, 3.306, 8.894], [4.172, 9.455, 9.51], [4.964, 9.053, 11.969], [4.806, 6.961, 17.451], [5.64, 7.085, 13.64], [2.19, 9.123, 15.446], [3.57, 6.655, 10.513], [0.199, 6.823, 6.465], [8.494, 9.266, 7.037], [4.538, 7.1, 5.987], [6.724, 8.22, 5.466], [4.651, 4.375, 11.198], [1.768, 8.198, 19.542], [7.877, 6.436, 7.1], [0.592, 8.653, 9.031], [4.572, 1.107, 17.053], [10.077, 9.801, 9.514], [9.023, 0.415, 9.994], [2.004, 6.408, 10.89], [5.812, 5.63, 14.361], [7.638, 0.006, 9.275], [6.034, 7.846, 12.213], [2.33, 9.408, 11.578], [3.407, 5.007, 6.967], [8.854, 4.558, 8.894], [3.021, 6.179, 19.302], [5.357, 8.448, 6.404], [0.566, 2.5, 11.997], [4.016, 9.436, 6.746], [3.857, 0.976, 11.22], [8.147, 7.855, 6.255], [7.968, 3.675, 6.636], [6.979, 1.038, 6.928], [7.304, 10.127, 7.749], [3.557, 4.524, 16.256], [4.922, 5.756, 10.366], [8.686, 3.038, 13.654], [4.506, 4.257, 7.882], [0.11, 7.644, 7.867], [5.345, 5.358, 8.796], [5.627, 5.695, 19.674], [3.329, 9.028, 8.194], [9.567, 7.525, 5.487], [6.842, 2.643, 7.264], [4.572, 4.388, 17.576], [10.234, 8.696, 12.226], [8.729, 9.97, 14.056], [8.822, 9.409, 12.545], [2.666, 0.184, 15.622], [0.743, 4.406, 14.007], [7.847, 3.526, 11.203], [0.058, 4.115, 20.879], [1.758, 6.952, 12.417], [3.581, 9.299, 18.092], [0.013, 3.724, 25.532], [3.588, 9.457, 20.134], [6.957, 8.062, 21.669], [0.011, 10.414, 24.007], [5.261, 9.296, 23.72], [6.892, 5.495, 21.939], [5.271, 6.893, 21.37], [5.261, 6.574, 23.52], [5.262, 4.045, 23.71], [7.009, 3.725, 25.53], [3.514, 2.785, 21.4], [8.761, 9.3, 23.714], [5.331, 1.78, 21.451], [7.011, 5.163, 24.001], [0.014, 6.53, 25.472], [0.009, 1.281, 25.484], [0.149, 2.143, 18.159], [1.76, 9.295, 23.715], [5.9, 0.044, 14.946], [3.436, 7.963, 21.55], [1.76, 7.822, 25.104], [3.52, 0.203, 21.909], [3.687, 4.295, 19.735], [8.762, 4.05, 23.718], [8.391, 1.391, 16.997], [10.45, 0.199, 21.714], [2.782, 2.602, 13.37], [6.933, 9.581, 20.111], [5.269, 1.324, 23.523], [8.761, 6.577, 23.518], [3.508, 8.97, 25.534], [0.294, 2.715, 21.72], [1.906, 0.294, 19.871], [5.202, 0.477, 19.964], [2.666, 7.385, 17.615], [1.761, 2.576, 25.109], [8.775, 7.122, 21.443], [5.26, 7.824, 25.107], [3.638, 5.405, 21.718], [1.291, 8.49, 16.637], [0.013, 5.161, 24.001], [3.512, 6.528, 25.476], [1.766, 6.572, 23.518], [0.009, 8.972, 25.531], [3.511, 10.409, 24.006], [0.204, 9.41, 20.076], [7.01, 6.531, 25.475], [7.012, 8.973, 25.533], [8.762, 1.329, 23.523], [1.971, 1.539, 21.453], [1.763, 4.042, 23.714], [7.11, 0.294, 21.797], [3.512, 3.722, 25.531], [3.512, 5.16, 24.001], [8.76, 7.827, 25.103], [5.263, 2.577, 25.105], [3.514, 1.28, 25.475], [8.829, 1.724, 21.452], [1.757, 1.322, 23.526], [1.496, 9.018, 14.023], [2.825, 2.695, 18.854], [7.011, 10.415, 24.008], [7.259, 4.439, 20.284], [10.35, 5.364, 21.902], [7.13, 4.373, 18.076], [8.762, 2.576, 25.11], [4.464, 4.829, 14.867], [5.521, 3.155, 19.847], [7.016, 1.282, 25.483], [7.332, 7.112, 18.041], [0.221, 7.821, 21.443], [1.924, 6.636, 21.085], [7.14, 2.82, 21.673], [8.436, 1.036, 19.555], [8.54, 5.958, 19.951], [1.418, 4.597, 20.181], [2.493, 5.676, 16.559], [3.04, 3.012, 10.85], [9.161, 3.523, 20.252], [2.954, 3.028, 15.995], [5.256, 9.312, 16.64], [6.654, 10.01, 18.042], [6.604, 5.846, 15.801], [4.619, 1.752, 14.728], [0.328, 1.731, 14.757], [1.035, 2.814, 13.607], [6.244, 5.909, 17.641], [6.219, 1.995, 17.899], [7.546, 8.442, 12.283], [10.237, 10.161, 18.245], [6.314, 2.568, 15.831], [5.306, 8.377, 19.902], [2.107, 1.37, 17.522], [6.708, 4.781, 13.328], [6.051, 6.728, 11.023], [8.783, 8.779, 20.097], [3.563, 8.23, 15.656], [6.377, 2.169, 13.178], [8.08, 1.324, 14.762]]}, "structure_after_r2SCAN": {"cell_angstrom": [10.5, 10.5, 31.0], "elements": "O O O O O O Si Si O Si Si O Si Si O O O Si O O O O O Si O Si O O O O O O Si O O Si Si Si O Si O O O O Si O O O Si O O Si Si Si O Si O O O Si O Si O O O Si O O O Si O O O Hf O Hf O O Hf O O O O O Hf Hf O O O O O O Hf O Hf O O O O Hf O O O O O O Hf Hf Hf Hf O O Hf O O O Hf Hf O O O Hf O O O Hf Hf Hf O Hf O O O Hf Hf O O Hf O O O O O Hf O O O O O Ce O O Ce O O Ce O Tc Tc Ce O O O O Ce O O O O O Ce", "tags": "010010110101110000001111100001100101110110010101000011100010001111111111211221122212122212112112111122211112121122222122212122222121121112112111111111111111111111111111111", "positions_angstrom": [[6.141, 8.973, 7.761], [1.895, 4.93, 10.88], [9.391, 1.949, 9.521], [10.166, 5.298, 6.715], [1.117, 7.57, 10.145], [6.963, 2.756, 8.874], [8.323, 3.22, 9.632], [1.598, 8.679, 12.637], [1.742, 6.793, 5.943], [4.015, 9.95, 11.053], [8.683, 5.002, 7.321], [8.878, 0.321, 11.599], [7.564, 3.567, 12.688], [10.197, 1.766, 18.034], [5.403, 3.307, 6.916], [3.148, 7.397, 8.12], [1.824, 9.548, 8.444], [3.17, 6.574, 6.715], [3.683, 3.306, 8.894], [4.172, 9.455, 9.51], [5.226, 9.192, 11.883], [5.524, 7.411, 17.326], [5.923, 7.278, 13.56], [2.725, 9.55, 15.465], [3.678, 6.762, 10.536], [0.199, 6.823, 6.465], [8.494, 9.266, 7.037], [4.538, 7.1, 5.987], [6.724, 8.22, 5.466], [4.798, 4.494, 11.234], [2.514, 8.673, 19.464], [7.877, 6.436, 7.1], [0.592, 8.653, 9.031], [5.13, 1.576, 17.07], [10.077, 9.801, 9.514], [9.031, 0.419, 9.984], [2.115, 6.525, 10.954], [6.223, 5.873, 14.285], [7.638, 0.006, 9.275], [6.272, 7.968, 12.09], [2.538, 9.52, 11.616], [3.407, 5.007, 6.967], [8.854, 4.558, 8.894], [4.057, 6.843, 19.329], [5.357, 8.448, 6.404], [0.805, 2.563, 11.921], [4.016, 9.436, 6.746], [4.054, 1.061, 11.212], [8.147, 7.855, 6.255], [7.968, 3.675, 6.636], [6.979, 1.038, 6.928], [7.304, 10.127, 7.749], [4.119, 4.921, 16.346], [5.012, 5.847, 10.353], [8.923, 3.109, 13.468], [4.506, 4.257, 7.882], [0.11, 7.644, 7.867], [5.345, 5.358, 8.796], [6.587, 6.345, 19.466], [3.329, 9.028, 8.194], [9.567, 7.525, 5.487], [6.842, 2.643, 7.264], [5.232, 4.793, 17.585], [10.505, 8.907, 12.397], [8.844, 10.036, 14.09], [9.017, 9.499, 12.57], [3.091, 0.656, 15.567], [0.789, 4.519, 13.959], [7.91, 3.611, 11.131], [0.979, 4.792, 20.719], [1.939, 7.103, 12.486], [4.307, 9.815, 18.063], [0.966, 4.434, 25.383], [4.534, 10.106, 20.064], [7.84, 8.759, 21.504], [0.964, 11.125, 23.858], [6.214, 10.006, 23.57], [7.846, 6.199, 21.749], [6.172, 7.547, 21.197], [6.213, 7.284, 23.371], [6.215, 4.755, 23.561], [7.962, 4.435, 25.38], [4.521, 3.512, 21.491], [9.714, 10.01, 23.565], [6.294, 2.457, 21.345], [7.964, 5.873, 23.851], [0.966, 7.241, 25.323], [0.962, 1.991, 25.334], [0.883, 2.869, 17.926], [2.713, 10.005, 23.566], [6.286, 0.421, 14.937], [4.361, 8.649, 21.442], [2.713, 8.532, 24.954], [4.486, 0.921, 21.741], [4.505, 4.87, 19.742], [9.715, 4.76, 23.569], [9.088, 1.996, 16.88], [11.309, 0.878, 21.546], [2.945, 2.834, 13.465], [7.85, 10.257, 19.966], [6.222, 2.034, 23.374], [9.714, 7.287, 23.368], [4.461, 9.681, 25.385], [1.267, 3.402, 21.544], [2.785, 0.774, 19.799], [6.122, 1.134, 19.83], [3.38, 7.879, 17.622], [2.714, 3.286, 24.959], [9.629, 7.767, 21.285], [6.213, 8.534, 24.957], [4.574, 6.084, 21.632], [1.926, 8.962, 16.744], [0.966, 5.871, 23.851], [4.464, 7.238, 25.327], [2.718, 7.282, 23.369], [0.962, 9.682, 25.382], [4.464, 11.119, 23.856], [1.064, 10.015, 19.985], [7.963, 7.241, 25.326], [7.964, 9.683, 25.383], [9.715, 2.039, 23.374], [2.974, 2.275, 21.203], [2.716, 4.753, 23.565], [8.045, 0.978, 21.655], [4.465, 4.432, 25.382], [4.465, 5.871, 23.852], [9.713, 8.537, 24.953], [6.216, 3.287, 24.956], [4.466, 1.99, 25.326], [9.778, 2.394, 21.316], [2.71, 2.033, 23.376], [1.954, 9.227, 14.109], [3.457, 3.141, 19.267], [7.964, 11.125, 23.858], [8.197, 5.078, 20.11], [11.262, 6.038, 21.745], [7.94, 4.903, 17.916], [9.714, 3.287, 24.96], [4.916, 5.096, 14.889], [6.382, 3.809, 19.753], [7.968, 1.992, 25.334], [8.098, 7.662, 17.617], [1.059, 8.528, 21.428], [2.794, 7.311, 21.051], [8.092, 3.516, 21.532], [9.25, 1.704, 19.425], [9.445, 6.616, 19.756], [2.322, 5.362, 20.038], [3.115, 6.106, 16.696], [3.2, 3.096, 10.888], [10.1, 4.183, 20.088], [3.46, 3.444, 16.164], [5.988, 9.728, 16.691], [7.475, 10.652, 17.869], [7.109, 6.114, 15.676], [4.956, 2.122, 14.736], [0.502, 1.809, 14.667], [1.172, 2.949, 13.546], [7.0, 6.406, 17.5], [6.864, 2.552, 17.787], [7.823, 8.47, 12.176], [11.135, 10.938, 18.146], [6.847, 2.948, 15.737], [6.229, 9.021, 19.704], [2.751, 1.802, 17.593], [7.086, 5.001, 13.265], [6.189, 6.827, 10.932], [9.66, 9.392, 19.878], [4.16, 8.748, 15.682], [6.472, 2.444, 13.146], [8.462, 1.502, 14.736]]}, "run_times": ["melt and quench of 2 cells with the learned potential PET-MAD, 64 runs (171 atoms): 2,659 to 7,281 s each on 4 vCPUs (AMD EPYC, Intel Xeon).", "r²SCAN relaxation, 127 runs (171 atoms): 703 to 15,956 s each on 16 vCPUs (AMD EPYC, Intel Xeon).", "HSE06 single point, 4 runs (171 atoms): 905 to 3,491 s each on 16 vCPUs (AMD EPYC, Intel Xeon).", "r²SCAN relaxation, with no result as it passed its time limit: 21,604 s on 16 vCPUs (AMD EPYC)."]}